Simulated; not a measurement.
{"formula": "C16H17CuNO4S", "space_group": "P-1", "property": "electric field gradients and quadrupole couplings", "method": {"name": "r²SCAN+rVV10", "program": "dft", "known_error": "In our tests on 74 crystals, none a known magnet or with a U, 83 quadrupole couplings lay typically 10% from the measured ones, but small ones can be far off, and in four salts with nearly degenerate d orbitals Fe's Mössbauer splittings were mostly 1.6 to 3 times too large."}, "notes": ["The gradients are for atoms at rest. Vzz is the tensor's principal value of largest size. A coupling is the size of eQVzz/h, for the isotope's tabulated quadrupole moment Q (Stone, IAEA, INDC(NDS)-0833, 2021). A site's number counts its element's sites in the structure's order.", "The gradients are those of the magnetic state, whose order, uneven filling of the orbitals or slight distortion can give a site a gradient or an asymmetry that the structure's symmetry forbids. Where it makes a site's atoms differ, the largest is given. An NQR line leaves out the hyperfine field of that order, which would split it.", "Our tests had no ²H, and no ¹⁴N in a molecule. Where water or a CH₃, NH₃ or NH₄ group turns, a measured coupling is an average, and can be far smaller.", "The remaining notes are on the crystal's structure and ground state.", "r²SCAN binds monovalent Cu in oxides too weakly against divalent Cu and the metal, by about 0.1 eV for each Cu atom in our test against measurement. So it makes Cu₂O unstable against CuO and Cu, though the real one is stable.", "Without a U, the gap in r²SCAN+rVV10 of a compound with moments on an open d shell can be several times too narrow.", "r²SCAN+rVV10 can choose the wrong magnetic order, or give one to a crystal that really has none."], "caution": "Some of these results are doubtful; see the notes after them.", "values": {"sites": {"N": {"Vzz_1e21_V_per_m2": -7.79, "asymmetry": 0.15, "isotope": "14N", "quadrupole_coupling_size_MHz": 3.85, "highest_NQR_line_MHz": 3.03}, "H1": {"Vzz_1e21_V_per_m2": 2.87, "asymmetry": 0.07, "isotope": "2H", "quadrupole_coupling_size_MHz": 0.198, "highest_NQR_line_MHz": 0.152}, "H2": {"Vzz_1e21_V_per_m2": 2.76, "asymmetry": 0.08, "isotope": "2H", "quadrupole_coupling_size_MHz": 0.191, "highest_NQR_line_MHz": 0.147}, "H3": {"Vzz_1e21_V_per_m2": 2.85, "asymmetry": 0.03, "isotope": "2H", "quadrupole_coupling_size_MHz": 0.197, "highest_NQR_line_MHz": 0.149}, "H4": {"Vzz_1e21_V_per_m2": 2.9, "asymmetry": 0.07, "isotope": "2H", "quadrupole_coupling_size_MHz": 0.2, "highest_NQR_line_MHz": 0.154}, "H5": {"Vzz_1e21_V_per_m2": 2.88, "asymmetry": 0.06, "isotope": "2H", "quadrupole_coupling_size_MHz": 0.199, "highest_NQR_line_MHz": 0.152}, "H6": {"Vzz_1e21_V_per_m2": 2.81, "asymmetry": 0.03, "isotope": "2H", "quadrupole_coupling_size_MHz": 0.195, "highest_NQR_line_MHz": 0.147}, "H7": {"Vzz_1e21_V_per_m2": 2.74, "asymmetry": 0.03, "isotope": "2H", "quadrupole_coupling_size_MHz": 0.189, "highest_NQR_line_MHz": 0.143}, "H8": {"Vzz_1e21_V_per_m2": 2.78, "asymmetry": 0.03, "isotope": "2H", "quadrupole_coupling_size_MHz": 0.192, "highest_NQR_line_MHz": 0.145}, "H9": {"Vzz_1e21_V_per_m2": 2.93, "asymmetry": 0.08, "isotope": "2H", "quadrupole_coupling_size_MHz": 0.202, "highest_NQR_line_MHz": 0.156}, "H10": {"Vzz_1e21_V_per_m2": 2.91, "asymmetry": 0.07, "isotope": "2H", "quadrupole_coupling_size_MHz": 0.201, "highest_NQR_line_MHz": 0.154}, "H11": {"Vzz_1e21_V_per_m2": 2.84, "asymmetry": 0.04, "isotope": "2H", "quadrupole_coupling_size_MHz": 0.196, "highest_NQR_line_MHz": 0.149}, "H12": {"Vzz_1e21_V_per_m2": 2.74, "asymmetry": 0.04, "isotope": "2H", "quadrupole_coupling_size_MHz": 0.189, "highest_NQR_line_MHz": 0.144}, "H13": {"Vzz_1e21_V_per_m2": 2.82, "asymmetry": 0.07, "isotope": "2H", "quadrupole_coupling_size_MHz": 0.195, "highest_NQR_line_MHz": 0.149}, "H14": {"Vzz_1e21_V_per_m2": 2.87, "asymmetry": 0.09, "isotope": "2H", "quadrupole_coupling_size_MHz": 0.199, "highest_NQR_line_MHz": 0.153}, "H15": {"Vzz_1e21_V_per_m2": 2.81, "asymmetry": 0.03, "isotope": "2H", "quadrupole_coupling_size_MHz": 0.194, "highest_NQR_line_MHz": 0.147}, "H16": {"Vzz_1e21_V_per_m2": 2.68, "asymmetry": 0.05, "isotope": "2H", "quadrupole_coupling_size_MHz": 0.185, "highest_NQR_line_MHz": 0.141}, "H17": {"Vzz_1e21_V_per_m2": 2.58, "asymmetry": 0.05, "isotope": "2H", "quadrupole_coupling_size_MHz": 0.178, "highest_NQR_line_MHz": 0.136}, "Cu": {"Vzz_1e21_V_per_m2": -16.8, "asymmetry": 0.01, "Vzz_axis": "at 85° to its shortest bond (to O)", "isotope": "63Cu", "quadrupole_coupling_size_MHz": 89.3, "highest_NQR_line_MHz": 44.6}, "C1": {"Vzz_1e21_V_per_m2": 2.88, "asymmetry": 0.1}, "C2": {"Vzz_1e21_V_per_m2": 3.22, "asymmetry": 0.76}, "C3": {"Vzz_1e21_V_per_m2": 2.72, "asymmetry": 0.67}, "C4": {"Vzz_1e21_V_per_m2": 3.0, "asymmetry": 0.03}, "C5": {"Vzz_1e21_V_per_m2": 4.02, "asymmetry": 0.01}, "C6": {"Vzz_1e21_V_per_m2": 2.62, "asymmetry": 0.16}, "C7": {"Vzz_1e21_V_per_m2": 3.18, "asymmetry": 0.1}, "C8": {"Vzz_1e21_V_per_m2": 1.05, "asymmetry": 0.36}, "C9": {"Vzz_1e21_V_per_m2": 2.12, "asymmetry": 0.3}, "C10": {"Vzz_1e21_V_per_m2": 3.0, "asymmetry": 0.18}, "C11": {"Vzz_1e21_V_per_m2": 0.92, "asymmetry": 0.5}, "C12": {"Vzz_1e21_V_per_m2": -2.64, "asymmetry": 0.27}, "C13": {"Vzz_1e21_V_per_m2": 2.14, "asymmetry": 0.29}, "C14": {"Vzz_1e21_V_per_m2": 3.94, "asymmetry": 0.51}, "C15": {"Vzz_1e21_V_per_m2": 2.32, "asymmetry": 0.46}, "C16": {"Vzz_1e21_V_per_m2": 3.86, "asymmetry": 0.48}, "O1": {"Vzz_1e21_V_per_m2": 10.0, "asymmetry": 0.99, "isotope": "17O", "quadrupole_coupling_size_MHz": 6.19, "highest_NQR_line_MHz": 1.64}, "O2": {"Vzz_1e21_V_per_m2": 9.96, "asymmetry": 0.91, "isotope": "17O", "quadrupole_coupling_size_MHz": 6.17, "highest_NQR_line_MHz": 1.66}, "O3": {"Vzz_1e21_V_per_m2": 10.4, "asymmetry": 0.8, "isotope": "17O", "quadrupole_coupling_size_MHz": 6.44, "highest_NQR_line_MHz": 1.76}, "O4": {"Vzz_1e21_V_per_m2": 10.4, "asymmetry": 0.93, "isotope": "17O", "quadrupole_coupling_size_MHz": 6.44, "highest_NQR_line_MHz": 1.73}, "S": {"Vzz_1e21_V_per_m2": -23.6, "asymmetry": 0.77, "isotope": "33S", "quadrupole_coupling_size_MHz": 39.6, "highest_NQR_line_MHz": 21.6}}}, "structure": {"cell": {"a": 7.66, "b": 7.861, "c": 13.623, "alpha": 102.06, "beta": 102.66, "gamma": 92.96}, "sites": [["N", "2i", 0.145, 0.224, 0.3246], ["H", "2i", 0.0115, 0.0603, 0.9035], ["H", "2i", 0.0033, 0.6525, 0.5779], ["H", "2i", 0.0772, 0.86, 0.4044], ["H", "2i", 0.1401, 0.2532, 0.0639], ["H", "2i", 0.1376, 0.4722, 0.2245], ["H", "2i", 0.2708, 0.2354, 0.7147], ["H", "2i", 0.2864, 0.9972, 0.4381], ["H", "2i", 0.1648, 0.4296, 0.7303], ["H", "2i", 0.2216, 0.7811, 0.2401], ["H", "2i", 0.2443, 0.3495, 0.9227], ["H", "2i", 0.1769, 0.9722, 0.5343], ["H", "2i", 0.3038, 0.0006, 0.8575], ["H", "2i", 0.2993, 0.7926, 0.6897], ["H", "2i", 0.3314, 0.6627, 0.9377], ["H", "2i", 0.3898, 0.4292, 0.8024], ["H", "2i", 0.4064, 0.0254, 0.2742], ["H", "2i", 0.398, 0.2116, 0.223], ["Cu", "2i", 0.3775, 0.3936, 0.4337], ["C", "2i", 0.0155, 0.9719, 0.8317], ["C", "2i", 0.0119, 0.7446, 0.6507], ["C", "2i", 0.1438, 0.111, 0.2355], ["C", "2i", 0.1763, 0.8228, 0.7134], ["C", "2i", 0.1777, 0.9382, 0.8059], ["C", "2i", 0.1822, 0.3901, 0.0717], ["C", "2i", 0.178, 0.5123, 0.1607], ["C", "2i", 0.2036, 0.9033, 0.4617], ["C", "2i", 0.227, 0.6885, 0.1701], ["C", "2i", 0.2393, 0.4444, 0.9921], ["C", "2i", 0.2941, 0.3776, 0.7288], ["C", "2i", 0.28, 0.7434, 0.089], ["C", "2i", 0.2882, 0.62, 1.0002], ["C", "2i", 0.3086, 0.7517, 0.4791], ["C", "2i", 0.3269, 0.0834, 0.2149], ["C", "2i", 0.3632, 0.4267, 0.6421], ["O", "2i", 0.2425, 0.6005, 0.4274], ["O", "2i", 0.2822, 0.3517, 0.5511], ["O", "2i", 0.4584, 0.7873, 0.5447], ["O", "2i", 0.4977, 0.5404, 0.6668], ["S", "2i", 0.3347, 0.9636, 0.0885]], "relaxed_in": "r²SCAN+rVV10", "starting_structure": "a measured one from the Crystallography Open Database"}, "ground_state": {"method": "r²SCAN+rVV10", "program": "dft", "energy_above_hull_meV_per_atom": 182, "magnetic_order": "antiferromagnetic"}, "notes_on_the_results": {"notes": ["By Löwdin's projections, Cu's d orbitals hold 9.29 electrons, and dxy + dx²−y² − (dxz + dyz)/2 − dz² is −0.59, with z along the axis of Vzz. These counts move charge from anions to cations, so they compare only between sites with like neighbours, and to about 0.03 electron. A positive imbalance makes Vzz more positive, but uneven p orbitals, which aren't counted, often outweigh it.", "Where the asymmetry is near 1, Vzz's sign and axis say little.", "The remaining notes are on the crystal's structure and ground state.", "Its volume ends 5% smaller than in the measured structure from which it began. The calculation leaves out thermal and zero-point expansion."]}, "run_times": {"this_property": ["r²SCAN+rVV10 single point with electric field gradients (80 atoms, 64 k-points, spin-polarised): 4.7 min on 16 vCPUs (Intel Xeon).", "r²SCAN+rVV10 single point (80 atoms, 64 k-points, spin-polarised): 5.7 min on 16 vCPUs (Intel Xeon).", "Together these used 2.8 vCPU-hours."]}}